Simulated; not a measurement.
{"film": "amorphous In–Zn oxide (In:Zn = 5:1)", "defect": "one added H", "series": "Added H atoms in amorphous In–Zn oxide (In:Zn = 5:1), from site to site", "method": "Plane-wave PAW DFT in our DFT code, at the one k-point (¼, ¼, ¼) and at the film's own fixed lattice. r²SCAN found the structures, with the middle of a smooth cutoff at 330 eV in the searches and then at 540 eV. HSE06, DD-PBE0 and HISS are single points at those structures, at 510 eV. DD-PBE0 has 1/ε∞ = 0.244 of exact exchange, by the film's calculated ε∞, and HISS is a double range-separated hybrid. An even number of electrons was relaxed without spin, and then tested for a lower magnetic state in r²SCAN, but in the hybrids only at saddles with a narrow gap. \"HSE06, relaxed\" is no single point, but has each structure converged again in HSE06. At each charge DFT relaxed starting structures about the site, and for a full shell that stayed there a learned potential proposed more. The lowest form at the site was taken, which needn't be the lowest in the cell. Where hops were searched, it then settled, step by step, into any lower minimum that it reaches with its electrons kept, either over less than 0.2 eV or, if that minimum is no hop away, by a way no higher than its lowest hop. Values are for the settled form unless they say otherwise. H was searched throughout one sphere, of radius 3.5 Å about an O, so its forms lie at different places. At +1 it's a hydroxyl. At −1 it was searched as H⁻ on metal, and separately as a hydroxyl beside two electrons that metals trap within 4.2 Å of the H, and a level takes the lower of those in each method unless it says otherwise. That second search mostly began by drawing two metals together as the O between them made way. It had no learned potential, hops or settling, so how fast its form arises is unknown, and charge 0 wasn't started from it. A hop moves an O or H by over 1.5 Å to another site, or changes what an H is bonded to. It keeps any trapped electrons at every minimum and saddle on its way, and in r²SCAN has a barrier back of at least 0.15 eV. Its barrier is r²SCAN's highest saddle over the start, with no zero-point energy or correction for images. Where it has several, those within 0.1 eV of that one were tested too, and some lower ones, as where its prefactor is large. Its rate adds the waiting time over any of them that lengthens the wait by a quarter or more in some method. An untested one may still be the slowest. A rate is along that one way, and counts no time in any minimum but the start. A hop's end may fall further. A single hop may be undone, so these aren't the activation energies of diffusion. Climbing-image nudged elastic bands (NEBs) ran towards the likeliest neighbouring minima. A saddle was sought at each hump, and any that converged was relaxed down both sides, until saddles, or NEBs with no hump, joined the two ends, or a few rounds had run. The lowest hops found are given, with each sort of end in turn. Rates are from harmonic transition-state theory with quantum modes and no thermal expansion, times Skodje and Truhlar's tunnelling factor for a parabolic barrier. A prefactor is one saddle's rate divided by exp(−barrier/kT), so it includes the zero-point energy, which the barrier leaves out. Every method's rate has r²SCAN's prefactor, in which any other mode within 15 cm⁻¹ of zero counts as 15. The modes are the whole cell's, at the lower cutoff. Structures and charges are r²SCAN's. In, Ga and Zn count as bonded to O within 2.65, 2.35 and 2.5 Å, and to H within 2.45, 2.2 and 2.25. A bond to O is broken or made if it passes that by 0.15 Å on both sides. Coordinates are in Å from the O, the vacant site, the H or the middle of two H.", "film's_making": "The film is modelled by 7 cubic, periodic and stoichiometric cells of 174 atoms, with no surface and no hydrogen of their own. A learned potential cooled each from a melt, at 30 K/ps from 1,900 to 700 K, at no pressure. Most compositions were cooled more slowly, but those like this one then tend to crystallise. 1 more of this film's cells was dropped for beginning to crystallise. r²SCAN relaxed the cells to zero pressure, though a cube keeps a shear stress of about 1 GPa, and aged them: it put a vacancy (neutral, and +2) or a proton at each O, or a hydride beside each metal atom, relaxed, undid that and relaxed again, and kept any form that was over 0.04 eV lower with no O–O or metal–metal bond. A wider search can still find lower ones. A sputtered or ALD film isn't made so, and its structure may differ.", "known_errors": "At 34 sites r²SCAN's search was repeated with twice the effort and another seed. Of their 50 lowest barriers, 37 stayed within 0.05 eV. The rest moved by a median of 24%, and three several-fold, mostly as the defect began in another form. At the full cutoff and with opposite finite differences, 12 hops' r²SCAN prefactors moved by 0.08 of a decade (root mean square; 20%), but the harmonic approximation itself wasn't tested. Converged again in cells eight times as large, in r²SCAN at the lower cutoff, 61 barriers moved by 0.10 eV (root mean square; 12% of their mean), and most where the defect rearranges the film widely. Nine more had saddles whose filled level lay over r²SCAN's conduction edge or within 0.3 eV of it, and at least four of those ionised. Even with their electrons kept at the defect, the nine fell by 25% on average (17% in HSE06 at those structures), and two by over 75%. At the same structures, 31 r²SCAN barriers differed in VASP by 0.05 eV (root mean square; 6%). Against the RPA at the same structures, 36 barriers of defects with H were on average 12% lower in r²SCAN, and 7 to 8% in HSE06 and DD-PBE0, while HISS's scattered by 12%. For 24 of bare vacancies, the root mean square difference was 5% in HSE06 and DD-PBE0, 10% in r²SCAN and 14% in HISS. ", "lab_check": "We found no measurement of single hops in a film, or of H⁻'s, so only H⁺'s long-range diffusion was tested. For H⁺ in crystalline In₂O₃, HSE06's diffusivity at 450 °C was 6 times the measured one, within our bar of 30 times, but its activation energy was 44% (0.21 eV) too high, which misses our bar of 25%. In amorphous InGaZnO₄, HSE06's diffusivity (a geometric mean of eight cells) was off from four measured ones by a factor of 12 (from the logarithms' root mean square), within the bar of 30, being about 12 times too low at 100 °C and 19 times too high at 400. Its activation energy was 54% (0.44 eV) over the slope through those four, which misses the bar of 25%, and the other methods' were 46 to 68% over. The search was widened after the first comparison, in which HSE06 had a factor of 14 and 61%. The four are from one study, by way of a later paper's figure, of films rich in H whose ratio we took to be 1:1:1, and don't lie on one line: deuterium's slope up to 200 °C is 0.89 eV, and H's from 300 °C is 1.29. In crystalline ZnO, where we set no bar as measured slopes disagree, HSE06's diffusivity at 300 °C was about 85 times two measured ones, which traps may lower. Models of films' anneals and transistors' drift that were built on like calculations have missed their tests against measurements.", "cell": {"atoms": "In60 Zn12 O102", "side_Å": 13.24, "film's_density_g/cm³": 6.63}, "site": "cell 6, site 133, an O that was chosen at random, apart from its cell's others", "charges": [{"charge": "+1", "start": {"hydrogen_is": "a hydroxyl", "hydrogen": [{"nearest_O_Å": 0.984, "next_O_Å": 1.91, "between_those_O_Å": 2.78, "nearest_O's_metals": "In at 2.23 Å (6 O), In at 2.26 Å (5 O), In at 2.28 Å (5 O)", "Bader_charge_e": 0.59}]}, "search": "15 relaxations at neighbouring places, 26 NEBs and 38 saddles", "hops": [{"hop": "the proton moves to another O", "saddles_on_the_way": 1, "H_moves_Å": [0.95], "film's_change": {"furthest_move": "In by 0.16 Å"}, "saddle": {"its_unstable_mode_moves_most": "H", "hydrogen": [{"nearest_O_Å": 1.207, "next_O_Å": 1.27, "between_those_O_Å": 2.46, "nearest_O's_metals": "In at 2.15 Å (5 O), In at 2.23 Å (6 O), In at 2.23 Å (6 O)", "Bader_charge_e": 0.61}], "atoms_within_3.5_Å_of_the_moving_H_xyz": "H 0.00 0.00 0.00; O 0.03 -1.15 -0.37; O 0.22 1.16 0.48; In 1.74 1.26 -1.11; O 0.06 1.12 -2.39; In 0.21 0.66 2.60; O -1.19 -0.88 2.29; In 1.90 -1.89 0.58; In -1.92 0.28 -2.04; In -1.47 -2.26 0.85; O -2.71 -0.86 -0.29; O 2.74 -0.55 -0.83; Zn -2.75 0.58 1.12; O -2.35 1.84 -0.53; In 0.34 -2.36 -2.11; In -0.75 3.14 -0.02; O 2.09 -0.65 2.47", "imaginary_wavenumber_cm⁻¹": 1033}, "end": {"hydrogen_is": "a hydroxyl", "hydrogen": [{"nearest_O_Å": 0.988, "next_O_Å": 1.86, "between_those_O_Å": 2.8, "nearest_O's_metals": "In at 2.15 Å (5 O), In at 2.23 Å (6 O), In at 2.26 Å (6 O)", "Bader_charge_e": 0.61}]}, "end_over_the_start_eV": {"r²SCAN": 0.12, "HSE06": 0.11, "DD-PBE0": 0.11, "HISS": 0.1, "HSE06, relaxed": 0.11}, "barrier_eV": {"r²SCAN": 0.28, "HSE06": 0.32, "DD-PBE0": 0.32, "HISS": 0.39, "HSE06, relaxed": 0.32}, "barrier's_range_across_methods": {"eV": 0.11, "percent_of_their_mean": 35}, "zero-point_change_eV": -0.14, "rates": {"100 °C": {"prefactor_THz": 240.0, "log10_of_the_rate_per_second": {"r²SCAN": 10.6, "HSE06": 10.0, "DD-PBE0": 10.0, "HISS": 9.1, "HSE06, relaxed": 10.0}, "range_in_decades": 1.5, "H's_rate_over_D's": 2.7}, "250 °C": {"prefactor_THz": 84.0, "log10_of_the_rate_per_second": {"r²SCAN": 11.2, "HSE06": 10.8, "DD-PBE0": 10.8, "HISS": 10.1, "HSE06, relaxed": 10.8}, "range_in_decades": 1.1, "H's_rate_over_D's": 2.3}, "400 °C": {"prefactor_THz": 48.0, "log10_of_the_rate_per_second": {"r²SCAN": 11.6, "HSE06": 11.3, "DD-PBE0": 11.3, "HISS": 10.7, "HSE06, relaxed": 11.3}, "range_in_decades": 0.9, "H's_rate_over_D's": 2.0}}}, {"hop": "the proton moves to another O", "saddles_on_the_way": 2, "H_moves_Å": [3.45], "film's_change": {"furthest_move": "In by 1.00 Å", "move_over_0.5_Å": "1 In", "bonds_broken": "2 In–O", "bonds_made": "1 In–O"}, "saddle": {"its_unstable_mode_moves_most": "H", "hydrogen": [{"nearest_O_Å": 1.108, "next_O_Å": 1.38, "between_those_O_Å": 2.46, "nearest_O's_metals": "In at 2.12 Å (6 O), In at 2.22 Å (5 O), In at 2.24 Å (6 O)", "Bader_charge_e": 0.58}], "atoms_within_3.5_Å_of_the_moving_H_xyz": "H 0.00 0.00 0.00; O -0.92 0.14 0.59; O 0.94 -0.58 -0.83; In -1.02 -1.73 -0.63; In 0.32 1.69 1.59; O 1.35 -0.04 2.20; O -1.22 0.06 -2.31; In -2.20 1.29 -0.66; In 2.61 -0.51 0.52; In 0.79 0.37 -2.78; O -0.80 2.88 0.09; O 2.00 2.23 0.49; O -1.80 -2.55 1.22; O 0.97 -3.11 0.92", "imaginary_wavenumber_cm⁻¹": 234}, "end": {"hydrogen_is": "a hydroxyl", "hydrogen": [{"nearest_O_Å": 0.97, "next_O_Å": 2.26, "between_those_O_Å": 3.17, "nearest_O's_metals": "In at 2.17 Å (5 O), In at 2.19 Å (6 O)", "Bader_charge_e": 0.57}]}, "end_over_the_start_eV": {"r²SCAN": -0.3, "HSE06": -0.38, "DD-PBE0": -0.38, "HISS": -0.47, "HSE06, relaxed": -0.4}, "barrier_eV": {"r²SCAN": 0.92, "HSE06": 0.89, "DD-PBE0": 0.89, "HISS": 0.91, "HSE06, relaxed": 0.88}, "barrier's_range_across_methods": {"eV": 0.04, "percent_of_their_mean": 5}, "zero-point_change_eV": -0.05, "rates": {"100 °C": {"prefactor_THz": 24.0, "log10_of_the_rate_per_second": {"r²SCAN": 1.0, "HSE06": 1.4, "DD-PBE0": 1.3, "HISS": 1.1, "HSE06, relaxed": 1.5}, "range_in_decades": 0.6, "H's_rate_over_D's": 2.2}, "250 °C": {"prefactor_THz": 14.0, "log10_of_the_rate_per_second": {"r²SCAN": 4.3, "HSE06": 4.6, "DD-PBE0": 4.5, "HISS": 4.3, "HSE06, relaxed": 4.7}, "range_in_decades": 0.4, "H's_rate_over_D's": 1.8}, "400 °C": {"prefactor_THz": 9.6, "log10_of_the_rate_per_second": {"r²SCAN": 6.1, "HSE06": 6.4, "DD-PBE0": 6.3, "HISS": 6.2, "HSE06, relaxed": 6.4}, "range_in_decades": 0.3, "H's_rate_over_D's": 1.6}}}, {"hop": "the proton moves to another O", "saddles_on_the_way": 2, "at_the_highest": "H turns on its O", "H_moves_Å": [3.6], "film's_change": {"furthest_move": "In by 0.46 Å", "bonds_broken": "1 In–O"}, "saddle": {"its_unstable_mode_moves_most": "H", "hydrogen": [{"nearest_O_Å": 0.968, "next_O_Å": 1.97, "between_those_O_Å": 2.81, "nearest_O's_metals": "In at 2.16 Å (5 O), In at 2.18 Å (6 O)", "Bader_charge_e": 0.55}], "atoms_within_3.5_Å_of_the_moving_H_xyz": "H 0.00 0.00 0.00; O -0.30 0.92 -0.06; O -0.58 -1.88 -0.09; Zn -0.63 -0.97 1.79; In 0.24 -1.17 -2.00; O 2.38 0.34 0.83; In 1.45 2.14 0.25; In -1.12 1.79 -1.88; O 2.09 -0.15 -2.17; O 0.01 0.29 3.09; O 0.93 -2.12 2.40; O 2.14 -2.61 -0.40; O -2.96 0.79 -1.61", "imaginary_wavenumber_cm⁻¹": 211}, "end": {"hydrogen_is": "a hydroxyl", "hydrogen": [{"nearest_O_Å": 0.978, "next_O_Å": 2.11, "between_those_O_Å": 2.77, "nearest_O's_metals": "In at 2.27 Å (5 O), In at 2.29 Å (5 O), In at 2.32 Å (5 O)", "Bader_charge_e": 0.6}]}, "end_over_the_start_eV": {"r²SCAN": 0.35, "HSE06": 0.33, "DD-PBE0": 0.33, "HISS": 0.27, "HSE06, relaxed": 0.31}, "barrier_eV": {"r²SCAN": 0.94, "HSE06": 0.94, "DD-PBE0": 0.94, "HISS": 0.96, "HSE06, relaxed": 0.93}, "barrier's_range_across_methods": {"eV": 0.02, "percent_of_their_mean": 3}, "zero-point_change_eV": -0.01, "rates": {"100 °C": {"prefactor_THz": 10.0, "log10_of_the_rate_per_second": {"r²SCAN": 0.3, "HSE06": 0.3, "DD-PBE0": 0.3, "HISS": 0.1, "HSE06, relaxed": 0.4}, "range_in_decades": 0.3, "H's_rate_over_D's": 1.2}, "250 °C": {"prefactor_THz": 11.0, "log10_of_the_rate_per_second": {"r²SCAN": 4.0, "HSE06": 4.0, "DD-PBE0": 4.0, "HISS": 3.8, "HSE06, relaxed": 4.0}, "range_in_decades": 0.2, "H's_rate_over_D's": 1.2}, "400 °C": {"prefactor_THz": 11.0, "log10_of_the_rate_per_second": {"r²SCAN": 6.0, "HSE06": 6.0, "DD-PBE0": 6.0, "HISS": 5.9, "HSE06, relaxed": 6.1}, "range_in_decades": 0.2, "H's_rate_over_D's": 1.2}}}]}, {"charge": "−1", "start": {"hydrogen_is": "H on metal", "hydrogen": [{"nearest_O_Å": 2.618, "its_metals": "In at 1.85 Å (5 O), In at 1.88 Å (5 O)", "Bader_charge_e": -0.46}]}, "search": "22 relaxations at neighbouring places, 14 NEBs and 17 saddles", "ionising": "It can give electrons to the conduction band, as it becomes a hydroxyl. In r²SCAN the lowest such way found has its top 1.33 eV over the start. That is only an upper bound, and has no rate, since the band lies well over its true edge at this k-point.", "hops": [{"hop": "H moves among the metals", "saddles_on_the_way": 1, "H_moves_Å": [2.56], "film's_change": {"furthest_move": "O by 1.33 Å", "move_over_0.5_Å": "2 O", "bonds_broken": "2 In–O", "bonds_made": "3 In–O"}, "saddle": {"its_unstable_mode_moves_most": "H", "hydrogen": [{"nearest_O_Å": 2.53, "its_metals": "In at 1.88 Å (5 O)", "Bader_charge_e": -0.43}], "atoms_within_3.5_Å_of_the_moving_H_xyz": "H 0.00 0.00 0.00; In -0.29 -0.13 1.85; O 1.42 -1.32 1.63; In -2.23 1.22 0.08; O 0.70 1.19 -2.14; O -2.37 -0.70 0.85; O -1.99 -0.12 -1.82; O -0.89 1.93 1.69; In -0.07 -0.52 -2.81; In 1.22 -2.70 -0.04; O -0.80 -3.10 -0.34; Zn 3.12 -0.40 0.93; In -2.67 -1.90 -0.89; Zn 0.31 3.26 0.98", "imaginary_wavenumber_cm⁻¹": 134}, "end": {"hydrogen_is": "H on metal", "hydrogen": [{"nearest_O_Å": 2.483, "its_metals": "In at 1.91 Å (4 O), In at 1.97 Å (5 O)", "Bader_charge_e": -0.42}]}, "end_over_the_start_eV": {"r²SCAN": 0.79, "HSE06": 0.86, "DD-PBE0": 0.85, "HISS": 0.95, "HSE06, relaxed": 0.87}, "barrier_eV": {"r²SCAN": 1.14, "HSE06": 1.2, "DD-PBE0": 1.19, "HISS": 1.31, "HSE06, relaxed": 1.2}, "barrier's_range_across_methods": {"eV": 0.17, "percent_of_their_mean": 14}, "zero-point_change_eV": -0.06, "rates": {"100 °C": {"prefactor_THz": 75.0, "log10_of_the_rate_per_second": {"r²SCAN": -1.5, "HSE06": -2.3, "DD-PBE0": -2.2, "HISS": -3.8, "HSE06, relaxed": -2.3}, "range_in_decades": 2.4, "H's_rate_over_D's": 1.5}, "250 °C": {"prefactor_THz": 53.0, "log10_of_the_rate_per_second": {"r²SCAN": 2.8, "HSE06": 2.2, "DD-PBE0": 2.2, "HISS": 1.1, "HSE06, relaxed": 2.2}, "range_in_decades": 1.7, "H's_rate_over_D's": 1.3}, "400 °C": {"prefactor_THz": 45.0, "log10_of_the_rate_per_second": {"r²SCAN": 5.1, "HSE06": 4.7, "DD-PBE0": 4.7, "HISS": 3.8, "HSE06, relaxed": 4.7}, "range_in_decades": 1.3, "H's_rate_over_D's": 1.2}}}, {"hop": "H moves among the metals", "saddles_on_the_way": 1, "H_moves_Å": [3.74], "film's_change": {"furthest_move": "Zn by 0.46 Å"}, "saddle": {"its_unstable_mode_moves_most": "H", "hydrogen": [{"nearest_O_Å": 2.385, "its_metals": "Zn at 1.74 Å (4 O)", "Bader_charge_e": -0.45}], "atoms_within_3.5_Å_of_the_moving_H_xyz": "H 0.00 0.00 0.00; Zn 1.54 0.00 0.81; O 0.13 -1.37 1.95; O -0.23 1.37 -2.16; In 0.24 -2.62 0.20; In -1.34 -0.03 2.28; O 2.11 -1.68 -0.22; In -0.96 -0.44 -2.52; O 2.53 1.05 -0.69; O -1.74 1.84 1.59; O -2.89 -0.03 -1.54; O -3.11 -0.67 1.10; O 1.07 -0.89 -3.13", "imaginary_wavenumber_cm⁻¹": 278}, "end": {"hydrogen_is": "H on metal", "hydrogen": [{"nearest_O_Å": 2.529, "its_metals": "Zn at 1.71 Å (4 O), In at 2.06 Å (4 O)", "Bader_charge_e": -0.45}]}, "end_over_the_start_eV": {"r²SCAN": 0.49, "HSE06": 0.55, "DD-PBE0": 0.55, "HISS": 0.64, "HSE06, relaxed": 0.55}, "barrier_eV": {"r²SCAN": 1.15, "HSE06": 1.18, "DD-PBE0": 1.18, "HISS": 1.23, "HSE06, relaxed": 1.17}, "barrier's_range_across_methods": {"eV": 0.09, "percent_of_their_mean": 7}, "zero-point_change_eV": -0.06, "rates": {"100 °C": {"prefactor_THz": 99.0, "log10_of_the_rate_per_second": {"r²SCAN": -1.5, "HSE06": -1.9, "DD-PBE0": -1.9, "HISS": -2.6, "HSE06, relaxed": -1.8}, "range_in_decades": 1.2, "H's_rate_over_D's": 1.8}, "250 °C": {"prefactor_THz": 73.0, "log10_of_the_rate_per_second": {"r²SCAN": 2.8, "HSE06": 2.5, "DD-PBE0": 2.5, "HISS": 2.0, "HSE06, relaxed": 2.6}, "range_in_decades": 0.8, "H's_rate_over_D's": 1.5}, "400 °C": {"prefactor_THz": 62.0, "log10_of_the_rate_per_second": {"r²SCAN": 5.2, "HSE06": 5.0, "DD-PBE0": 5.0, "HISS": 4.6, "HSE06, relaxed": 5.1}, "range_in_decades": 0.6, "H's_rate_over_D's": 1.4}}}]}], "note_on_the_runs": "A run of rough relaxations has up to four, with the time of all and the steps of the longest.", "run_times": ["rough r²SCAN relaxations of a search, in our DFT code, 7 runs (175 atoms): 64 to 406 s each on 8 vCPUs (AMD EPYC).", "rough r²SCAN relaxations of a search, in our DFT code, 3 runs (175 atoms): 480 to 1,205 s each on 4 vCPUs (AMD EPYC, Intel Xeon).", "rough r²SCAN bands, with their saddles and descents, in our DFT code, 40 runs (175 atoms): 189 to 3,497 s each on 8 vCPUs (AMD EPYC, Intel Xeon).", "r²SCAN saddle search and single point, in our DFT code, 6 runs (175 atoms): 230 to 960 s each on 8 vCPUs (AMD EPYC, Intel Xeon).", "single points in HSE06, DD-PBE0, HISS, with the search for lower states, in our DFT code, 8 runs (175 atoms): 44 to 78 s each on one H100.", "HSE06 saddle search and single point, in our DFT code, 5 runs (175 atoms): 31 to 39 s each on one H100.", "r²SCAN relaxation and single point, in our DFT code, 5 runs (175 atoms): 221 to 461 s each on 8 vCPUs (AMD EPYC, Intel Xeon).", "HSE06 relaxation and single point, in our DFT code, 5 runs (175 atoms): 25 to 41 s each on one H100.", "the whole cell's rough r²SCAN force constants, by finite differences, in our DFT code, 6 runs (175 atoms): 15,200 to 19,508 s each on 4 vCPUs (AMD EPYC).", "the whole cell's rough r²SCAN force constants, by finite differences, in our DFT code (175 atoms): 209 s on one H100.", "single points in HSE06, DD-PBE0, HISS, with the search for lower states, in our DFT code, 2 runs (175 atoms): 738 to 2,379 s each on 16 vCPUs (AMD EPYC, Intel Xeon)."]}